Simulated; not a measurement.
{"title": "A matched pair for the selective deposition of Ru: RuCp₂, with no inhibitor, on oxidised W and on SiO₂", "precursor": "RuCp₂ [bis(cyclopentadienyl)ruthenium]", "co-reactant": "H₂ [hydrogen]", "series": ["Selective deposition: RuCp₂ [bis(cyclopentadienyl)ruthenium], with no inhibitor, on two surfaces. The first is each member in turn, and the second is amorphous SiO₂ with 4.1 OH per nm²", "Selective deposition: each precursor, with no inhibitor, on two surfaces. The first is amorphous WO₃ with 4.1 OH per nm² (a model of tungsten's native oxide), and the second is amorphous SiO₂ with 4.1 OH per nm²"], "method": "Plane-wave PAW DFT, on periodic slabs. Learned potentials quenched any glass and proposed the poses and paths, and r²SCAN+rVV10 refined the lowest, so it gives the structures, bond lengths and charges. The other functionals' energies are single points on those structures, with hybrids only where the slab has a gap. A lower pose or path may exist, and only a few sorts of first reaction were searched.", "known_errors": "Such calculations failed our test of whether they predict a measured selectivity. A kinetic rule, which we fixed beforehand, turned their energies into a call of growth on one surface, on the other, or with no selectivity. It was right for 22 of 50 published cases (44%), where always saying “no selectivity” is right for 25. Of the 25 selective cases it got 6 and had 3 backwards, and it called 9 of the other 25 selective. Where all the functionals agreed it was right for 19 of 38. On 24 further cases it got 11, as does that same guess. This tests the slabs, the energies and that rule together, and says nothing of any one energy's accuracy. The simpler comparisons of rates that are given here weren't tested themselves, and neither they nor the methods' agreement should be read as a forecast of whether or where a film grows. Each surface is one small, ideal patch, which is taken to stay as it is. A rate is that of the most reactive site that was found, however scarce, so a face with few such sites can seem as reactive as one with many. Steps, grain boundaries, dirt, later reactions, the precursor's decomposition in the gas and the growth of nuclei are left out, so a ratio of first steps' rates isn't a film's selectivity. This method's transition states missed our check against measurements: r²SCAN+rVV10 put 18 of 19, mostly of small molecules on silicon and metals, lower against the gas than experiments do, and was off by 0.38 eV on average (76% of their mean size, or 3.7 decades in a rate at 250 °C), and rev-vdW-DF2 by 0.30 eV (59%). A second check judged r²SCAN+rVV10's mean errors by pass marks that we fixed beforehand. Its measurements are mostly of small molecules, and its desorptions mostly of weakly bound ones, near 200 K. The 55 free-energy barriers to desorption from metals were 22% off, mostly too high, which passes, but is no better than guessing one value for all (rev-vdW-DF2 was 30% off, mostly too low, and misses). Without Au and Ag r²SCAN+rVV10's error is 32%, which would miss. The 31 on bare oxides and graphite were 18% off, which passes (rev-vdW-DF2 was 29% off, and misses). The 20 prefactors of desorption were 1.5 decades off, mostly too high, which only just passes, but is no better than guessing one value for all. The 16 free-energy barriers to a first reaction on metals were 26% off, mostly too low, which misses (rev-vdW-DF2 was 26% off, mostly too low, and misses). The 14 free-energy barriers to a layer's decomposition on metals were 51% off, mostly too high, which misses, and is no better than guessing one value for all (rev-vdW-DF2 was 50% off, and misses). The worst was four times too high, in a perfect layer that left its fragments no free site, and 3 more layers gave no value. The 10 chances that a precursor reacts at a collision were 4.2 decades off, too high in 8, which misses, and is no better than guessing one value for all (rev-vdW-DF2 was 4.0 decades off, too high in 8, and misses). About half of those references are our estimates from the dose that saturates a face, whereas the calculation is for its best site. The 12 chances that H₂ or CH₄ reacts at a collision with a metal were 1.6 decades off, too high in 12, which passes (rev-vdW-DF2 was 1.0 decades off, too high in 10, and passes). The 43 full layers' densities were 27% off, which misses. On metals the outcome was right for 42 of 43 molecules that react on heating, and 18 of 27 that leave whole, which misses. Another 5 of its slowest cases hadn't ended. No rate was checked for a precursor of Mo, Ru or Hf, on a native oxide, or for any precursor on a layer. The SiO₂ slab isn't in its lowest form. The values here count from the slab as it was prepared, unless they say otherwise.", "definitions": "Energies are electronic ones, in eV, with no zero-point term. A binding energy, a top and a reaction energy count from the surface and the molecule apart, and are negative where they lie lower. A reaction's top is its highest saddle, or what stands in for one, and its products may lie higher still. Its barrier is that top above the whole molecule's bound state, as it's given. No barrier was searched between that state and the gas or a path's start, so the desorption barrier is taken as the binding's size. A reaction's values are those of the site where its path was followed, and its product may lie lower at another. A table of the fastest reaction's rates takes each method's own fastest at each temperature. A star marks what is bound to the surface, and ·H a molecule or ligand that has taken up a hydrogen.", "rates": {"about": "Rates are by transition-state theory, from each named method's energies on r²SCAN+rVV10's structures, with a value for each temperature. The spread is the range of the methods' logarithms. rev-vdW-DF2 and optB88-vdW are close kin, so their agreement shows little. Gases are ideal, with their translation, rigid rotation, symmetry number and spin. Calculated vibrations are r²SCAN+rVV10's harmonic ones, of the whole molecule and of the surface's light atoms that it engages. A small imaginary one counts as real, and any under 50 cm⁻¹ is raised to that. Estimated vibrations come from a rule of ours, which turns a gas's rigid motions into soft vibrations and is fitted to calculated ones, so their prefactors are only typical ones. On 919 calculated states, most of them outside that fit, it misses the free energy's thermal part by 12% on average (about 13-fold in a rate at 280 °C), and by far more with bulky ligands, so it's shifted to match a like calculated state where there is one. Where H₂ meets a precursor's fragment, the estimate for a top or an added product is instead the median of the like calculated ones, which misses those by 7% on average. Every site is taken to cover 0.2 nm², to match the calculated one, to ignore its neighbours and to trap each molecule that strikes it while it's empty. Desorption follows from that by detailed balance. “At once” marks a constant over kT/h, about 10¹³ s⁻¹, where this theory fails and no spread is given. A reaction's rate is how fast an unreacted site is converted for good, if that were its only reaction. A product can fall back until its by-product leaves, or until a further step uses it up, which is assumed to take a second. Only the time that a site spends unreacted is counted, so a rate can exceed that step's. The rate includes the wait for a molecule, so it can't exceed the collisions, and methods that all reach that limit may still differ on the barrier. Tunnelling, other conformers and a weakly bound molecule's free gliding are left out, so the spread isn't the whole error. These are single steps on an ideal face, and not rates of growth.", "celsius": [150, 250, 350], "pressures_Pa": {"precursor": 10, "co-reactant": 100}}, "surfaces": {"oxidised W": {"is": "amorphous WO₃ with 4.1 OH per nm² (a model of tungsten's native oxide)", "note": "This is one patch of 1.5 nm² of one glass, whose sites differ from each other and from other patches'. All of its W is W(VI), where a real native oxide has lower oxides and the metal beneath it, which can take or give electrons.", "slab's_band_edges_from_the_vacuum_eV": {"r²SCAN+rVV10": {"highest_filled": -8.19, "lowest_empty": -5.36}, "HSE06-D3(BJ)": {"highest_filled": -8.97, "lowest_empty": -5.14}}}, "SiO₂": {"is": "amorphous SiO₂ with 4.1 OH per nm²", "note": "This is one patch of 1.5 nm² of one glass, whose sites differ from each other and from other patches'. It has strained small rings, and hollows about 5 Å deep.", "slab's_band_edges_from_the_vacuum_eV": {"r²SCAN+rVV10": {"highest_filled": -8.15, "lowest_empty": -1.93}, "HSE06-D3(BJ)": {"highest_filled": -9.09, "lowest_empty": -1.75}}}}, "co_reactant_on_the_clean_surface": {"oxidised W": {"cell": "1.46 nm², 105 atoms before the gas, 1×1 k-points and 540 eV", "doubts": ["Some of these results are doubtful; see the notes after them."], "whole_molecule": {"shortest_distances_Å": {"its H to the face's H": 2.03}, "bader_charge_of_the_bound_molecule_e": 0.01, "binding_energy_eV": {"r²SCAN+rVV10": -0.1, "rev-vdW-DF2": -0.09, "optB88-vdW": -0.11, "HSE06-D3(BJ)": -0.12, "ωB97M-V": -0.1, "spread": "0.03 eV (30%)"}, "vibrations": "calculated", "desorption": {"log10_rate_constant_per_second": {"r²SCAN+rVV10": ["at once", "at once", "at once"], "rev-vdW-DF2": ["at once", "at once", "at once"], "optB88-vdW": ["at once", "at once", "at once"], "HSE06-D3(BJ)": [12.9, 13.0, 13.0], "ωB97M-V": ["at once", "at once", "at once"]}}}, "fastest_reaction_by_r²SCAN+rVV10_at_250_C": {"equation": "OH* + H₂ → H* + H₂O", "doubts": ["Some of these results are doubtful; see the notes after them."], "sort": "condensation of its H–H with the face's O–H group", "lengths_at_its_top_Å": {"H–H, parting": 0.91, "H–O, forming": 1.34, "W–H, forming": 1.92}, "barrier_eV": {"rev-vdW-DF2": 1.65, "optB88-vdW": 1.72, "HSE06-D3(BJ)": 1.66, "ωB97M-V": 1.85}, "top_eV": {"rev-vdW-DF2": 1.56, "optB88-vdW": 1.61, "HSE06-D3(BJ)": 1.53, "ωB97M-V": 1.75}, "reaction_energy_with_the_by_product_in_the_gas_eV": {"r²SCAN+rVV10": 1.24, "rev-vdW-DF2": 1.17, "optB88-vdW": 1.23, "HSE06-D3(BJ)": 0.98, "ωB97M-V": 1.02, "spread": "0.26 eV (21%)"}, "vibrations": "calculated and estimated", "notes_on_the_results": {"doubts": ["A constrained structure stands in for its transition state, so its rate is rough."]}}, "other_reactions": [{"equation": "H₂ → H* + H*", "r²SCAN+rVV10": {"top_eV": 1.65, "reaction_energy_eV": 0.95}, "notes_on_the_results": {"doubts": ["At 250 °C its product mostly falls back."]}}], "notes_on_the_results": {"doubts": ["D3's coefficients for W switch near these structures, by a step of about 0.12 eV for each such atom, so HSE06-D3(BJ)'s values are less sure."]}}}, "co_reactant_on_what_the_precursor_leaves_at_250_C": {"oxidised W": {"the_fragment": "It's the product of O–H* + RuCp₂ → O–Ru(C₅H₅)* + CpH. The fragment is taken as given. By r²SCAN+rVV10 at 250 °C and 10 Pa it forms at 10^-1.5 s⁻¹ for each site. That first reaction has doubts of its own. An atom that is called the face's may be the fragment's.", "cell": "1.46 nm², 115 atoms before the gas, 1×1 k-points and 540 eV", "doubts": ["Some of these results are doubtful; see the notes after them."], "whole_molecule": {"shortest_distances_Å": {"its H to the face's O": 2.64}, "bader_charge_of_the_bound_molecule_e": 0.0, "binding_energy_eV": {"r²SCAN+rVV10": -0.08, "rev-vdW-DF2": -0.08, "optB88-vdW": -0.11, "HSE06-D3(BJ)": -0.1, "spread": "0.03 eV"}, "vibrations": "calculated", "desorption": {"log10_prefactor_per_second_at_250_C": 12.1, "log10_rate_constant_per_second": {"r²SCAN+rVV10": [12.2, 12.2, 12.2], "rev-vdW-DF2": [12.2, 12.2, 12.2], "optB88-vdW": [11.8, 11.9, 11.9], "HSE06-D3(BJ)": [11.9, 12.0, 12.0], "spread": [0.4, 0.3, 0.3]}}}, "fastest_reaction_by_r²SCAN+rVV10_at_250_C": {"equation": "Ru(C₅H₅)* + H₂ → RuH* + CpH", "doubts": ["Some of these results are doubtful; see the notes after them."], "sort": "transfer of its hydrogen to the fragment's C₅H₅", "lengths_at_its_top_Å": {"H–H, parting": 2.57, "H–C, forming": 1.11, "Ru–H, forming": 1.55}, "barrier_eV": {"r²SCAN+rVV10": 1.09, "rev-vdW-DF2": 1.1, "optB88-vdW": 1.11, "HSE06-D3(BJ)": 1.19, "spread": "0.10 eV (9%)"}, "top_eV": {"r²SCAN+rVV10": 1.01, "rev-vdW-DF2": 1.02, "optB88-vdW": 1.0, "HSE06-D3(BJ)": 1.08, "spread": "0.08 eV (8%)"}, "reaction_energy_with_the_by_product_in_the_gas_eV": {"r²SCAN+rVV10": 3.52, "rev-vdW-DF2": 3.41, "optB88-vdW": 3.39, "HSE06-D3(BJ)": 3.4, "spread": "0.13 eV (4%)"}, "the_same_with_the_product_settled_to_a_lower_form_which_the_rates_do_not_use_eV": {"r²SCAN+rVV10": 2.58, "rev-vdW-DF2": 2.48, "optB88-vdW": 2.55, "HSE06-D3(BJ)": 2.8, "spread": "0.32 eV (12%)"}, "desorption_barrier_of_the_by_product_eV": {"r²SCAN+rVV10": 3.45, "rev-vdW-DF2": 3.26, "optB88-vdW": 3.24, "HSE06-D3(BJ)": 3.29, "spread": "0.21 eV (6%)"}, "vibrations": "calculated and estimated", "log10_prefactor_per_second_at_250_C": 9.7, "notes_on_the_results": {"doubts": ["By r²SCAN+rVV10 at 250 °C its product mostly falls back, so its rate rests on the assumed further step, and would be higher if that is quicker."]}}, "log10_rate_of_the_fastest_reaction_per_site_per_second": {"r²SCAN+rVV10": [-12.0, -11.7, -11.5], "rev-vdW-DF2": [-12.9, -12.4, -12.1], "optB88-vdW": [-13.0, -12.5, -12.2], "HSE06-D3(BJ)": [-12.4, -12.0, -11.8], "spread": [1.0, 0.8, 0.7]}, "other_reactions": [{"equation": "Ru(C₅H₅)* + H₂ → RuH(C₅H₅)* + H*, with that H on an atom that held the fragment", "r²SCAN+rVV10": {"top_eV": 1.08, "reaction_energy_eV": 0.83}, "notes_on_the_results": {"doubts": ["At 250 °C its product mostly falls back."]}}], "notes_on_the_results": {"doubts": ["D3's coefficients for W switch near these structures, by a step of about 0.13 eV for each such atom, so HSE06-D3(BJ)'s values are less sure."]}}, "SiO₂": {"the_fragment": "It's the product of O–H* + RuCp₂ → O–Ru(C₅H₅)* + CpH. The fragment is taken as given. An atom that is called the face's may be the fragment's.", "cell": "1.45 nm², 111 atoms before the gas, 1×1 k-points and 540 eV", "whole_molecule": {"shortest_distances_Å": {"its H to the face's Ru": 1.76}, "its_most_stretched_bond": "H–H, by 13%", "bader_charge_of_the_bound_molecule_e": -0.02, "binding_energy_eV": {"r²SCAN+rVV10": -0.39, "rev-vdW-DF2": -0.32, "optB88-vdW": -0.32, "HSE06-D3(BJ)": -0.38, "ωB97M-V": -0.4, "spread": "0.08 eV (21%)"}, "vibrations": "calculated", "desorption": {"log10_prefactor_per_second_at_250_C": 15.2, "log10_rate_constant_per_second": {"r²SCAN+rVV10": [11.8, 12.4, 12.9], "rev-vdW-DF2": [12.6, "at once", "at once"], "optB88-vdW": [12.6, "at once", "at once"], "HSE06-D3(BJ)": [11.9, 12.5, 13.0], "ωB97M-V": [11.7, 12.3, 12.8], "spread": [0.9, null, null]}}}, "fastest_reaction_by_r²SCAN+rVV10_at_250_C": {"equation": "Ru(C₅H₅)* + H₂ → RuH* + CpH", "doubts": ["Some of these results are doubtful; see the notes after them."], "sort": "transfer of its hydrogen to the fragment's C₅H₅", "lengths_at_its_top_Å": {"H–H, parting": 3.1, "H–C, forming": 1.1}, "barrier_eV": {"r²SCAN+rVV10": 1.33, "rev-vdW-DF2": 1.29, "optB88-vdW": 1.24, "HSE06-D3(BJ)": 1.42, "ωB97M-V": 1.52, "spread": "0.28 eV (21%)"}, "top_eV": {"r²SCAN+rVV10": 0.94, "rev-vdW-DF2": 0.97, "optB88-vdW": 0.92, "HSE06-D3(BJ)": 1.04, "ωB97M-V": 1.13, "spread": "0.21 eV (22%)"}, "reaction_energy_with_the_by_product_in_the_gas_eV": {"r²SCAN+rVV10": 4.0, "rev-vdW-DF2": 4.14, "optB88-vdW": 4.1, "HSE06-D3(BJ)": 3.87, "ωB97M-V": 3.74, "spread": "0.40 eV (10%)"}, "the_same_with_the_product_settled_to_a_lower_form_which_the_rates_do_not_use_eV": {"r²SCAN+rVV10": 2.6, "rev-vdW-DF2": 2.95, "optB88-vdW": 2.92, "HSE06-D3(BJ)": 2.49, "ωB97M-V": 2.49, "spread": "0.46 eV (18%)"}, "desorption_barrier_of_the_by_product_eV": {"r²SCAN+rVV10": 4.0, "rev-vdW-DF2": 4.05, "optB88-vdW": 4.04, "HSE06-D3(BJ)": 3.75, "ωB97M-V": 3.51, "spread": "0.54 eV (14%)"}, "vibrations": "calculated", "log10_prefactor_per_second_at_250_C": 12.4, "notes_on_the_results": {"doubts": ["By r²SCAN+rVV10 at 250 °C its product mostly falls back, so its rate rests on the assumed further step, and would be higher if that is quicker.", "Another proposed path, which might be lower, came to nothing in DFT."]}}, "log10_rate_of_the_fastest_reaction_per_site_per_second": {"r²SCAN+rVV10": [-12.3, -11.9, -11.7], "rev-vdW-DF2": [-13.2, -12.7, -12.3], "optB88-vdW": [-12.9, -12.4, -12.1], "HSE06-D3(BJ)": [-13.6, -12.9, -12.5], "ωB97M-V": [-15.0, -14.1, -13.5], "spread": [2.7, 2.2, 1.8]}, "other_reactions": [{"equation": "Ru(C₅H₅)* + H₂ → RuH(C₅H₅)* + H*, with that H on an atom that held the fragment", "r²SCAN+rVV10": {"top_eV": 0.51, "reaction_energy_eV": 0.4}, "notes_on_the_results": {"doubts": ["At 250 °C its product mostly falls back."]}}]}}, "comparison": {"about": "These are calculated steps on ideal slabs, and no forecast of whether or where a film grows, even where the methods agree. A rule that we built on such steps called 22 of 50 published cases of selective deposition rightly (44%), where always saying “no selectivity” gets 25. What follows comes from the same states as the rates above. The precursor's uptake is how often an empty site gains it for at least a second. Where the bound molecule stays that long, every collision is assumed to count, less any that a calculated saddle before that state turns back. Otherwise it's the collisions times the chance of its likeliest reaction that leaves its central atom there. It has a range where a product can fall back or carry that atom off, or where the whole molecule, if it ignored its neighbours, would fill most sites but leaves within a second, as the further step that uses that state up takes a second or no time. Where r²SCAN+rVV10 has a by-product leave within that second, its calculated exit is the further step, and gives no range.", "log10_of_the_precursor's_uptake_on_oxidised W_over_that_on_SiO₂": {"r²SCAN+rVV10": ["6.3 to 11.1", 9.0, 6.9], "rev-vdW-DF2": ["5.3 to 9.6", 7.5, 5.6], "optB88-vdW": ["4.1 to 8.8", 7.3, 5.5], "HSE06-D3(BJ)": ["6.3 to 9.9", 7.9, 6.4], "spread": [2.3, 1.7, 1.4]}, "at_250_C": "By r²SCAN+rVV10, on oxidised W the precursor is taken up by reacting (O–H* + RuCp₂ → O–Ru(C₅H₅)* + CpH), at very roughly 10^-1 s⁻¹. On oxidised W the top is approximate, so the rate is rough. On SiO₂ the precursor is taken up by reacting (O–H* + RuCp₂ → O–Ru(C₅H₅)* + CpH), at under 10^-10 s⁻¹. Its calculated uptake is at least tenfold faster on oxidised W by all 4 methods."}}